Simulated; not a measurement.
{"formula": "Mg14NiFeO16", "space_group": "P4/mmm", "property": "band gap", "method": {"name": "HSE06, without phonons or spin–orbit coupling", "program": "dft", "known_error": "In our tests on 44 magnetic insulators of 3d metals, HSE06 missed the measured gap, mostly an edge of absorption, by 0.7 eV on average, and was usually too wide."}, "notes": ["Excitations within a partly filled d shell can absorb light far below this gap.", "The remaining notes are on the crystal's structure and ground state.", "r²SCAN+U can choose the wrong magnetic order, or give one to a crystal that really has none."], "caution": "The crystal's structure or ground state is in some doubt; see the notes after the results.", "values": {"band_gap_eV": 3.65, "gap_type": null, "least_direct_gap_eV": null, "sizes_of_the_largest_moments_within_atomic_spheres_μB": {"Fe": 3.44, "Ni": 1.69}}, "structure": {"cell": {"a": 8.44, "c": 4.2}, "sites": [["Mg", "2e", 0, 0.5, 0.5], ["Mg", "4k", 0.2495, 0.2495, 0.5], ["Mg", "4l", 0.2485, 0, 0], ["Mg", "4n", 0.2471, 0.5, 0], ["Ni", "1b", 0, 0, 0.5], ["Fe", "1d", 0.5, 0.5, 0.5], ["O", "1a", 0, 0, 0], ["O", "1c", 0.5, 0.5, 0], ["O", "2f", 0, 0.5, 0], ["O", "4j", 0.2502, 0.2502, 0], ["O", "4m", 0.2502, 0, 0.5], ["O", "4o", 0.2436, 0.5, 0.5]], "relaxed_in": "r²SCAN+U (U = 2.4 eV on Ni and 2.5 eV on Fe)", "starting_structure": "a calculated one from the Materials Project"}, "ground_state": {"method": "r²SCAN+U", "program": "dft", "energy_above_hull_meV_per_atom": 10, "band_gap_eV": 2.85, "magnetic_order": "antiferromagnetic"}, "notes_on_the_results": {"notes": ["Whether the gap is direct is left open, since the calculated cell, of 64 atoms, is nearly 32 copies of a smaller one, whose bands it folds together.", "The remaining notes are on the crystal's structure and ground state.", "The lowest calculated mixture of competing phases rests on the fitted energy of Ni, with which that metal's compounds are usually off by 0.1 eV for each of its atoms, and seldom by over 0.3. Alloys and other metal-rich compounds of Ni are left out in r²SCAN+U, and one of them might lower the mixture."]}, "run_times": {"this_property": ["HSE06 single point with band energies (64 atoms, 8 k-points, bands at 2 k-points, spin-polarised): 42 s on 32 vCPUs (AMD EPYC)."]}}